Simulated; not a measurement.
{"formula": "NdZnAsO", "space_group": "P4/nmm", "property": "refractive index and optical absorption", "method": {"name": "r²SCAN by independent particles, moved to HSE06's gap, without excitons, local fields, phonons or spin–orbit coupling", "program": "our DFT code"}, "notes": ["The 4f electrons of Nd are held in the core, so every transition from or to them is missing, and the real crystal can absorb light below these onsets.", "The onsets share the error of HSE06's gap. In our tests on six semiconductors with 4f electrons in the core, HSE06's gap was narrower than the measured one, mostly an edge of absorption, by 0.35 eV on average and by up to 0.6.", "The remaining notes are on the crystal's structure and ground state.", "Nd is calculated as trivalent, with its 4f electrons held in the core, so their moment and levels are left out. Its PAW file is pslibrary's, regenerated with an added f projector that was set by agreement with VASP.", "The gap in r²SCAN is typically 20 to 30% too narrow, by our tests."], "caution": "Some of these results are doubtful; see the notes after them.", "values": {"refractive_index_at_long_wavelengths": 2.95, "electronic_permittivity": 8.69, "refractive_index_at_589_nm": 3.26, "refractive_index_at_589_nm_by_polarisation": {"across c": 3.35, "along c": 3.05}, "birefringence_at_long_wavelengths": 0.191, "birefringence_at_589_nm": 0.301, "abbe_number": null, "onset_of_direct_absorption_at_1_per_μm_eV": 2.83, "onset_above_band_gap_eV": 1.22, "onset_of_direct_absorption_at_10_per_μm_eV": 3.24, "direct_absorption_at_589_nm_per_μm": 0.05, "efficiency_of_an_ideal_solar_cell_0.5_μm_thick_by_direct_absorption_percent": 4.6}, "structure": {"origin_choice": 2, "cell": {"a": 4.038, "c": 9.046}, "sites": [["Nd", "2c", 0.25, 0.25, 0.3693], ["Zn", "2a", 0.75, 0.25, 0], ["As", "2c", 0.25, 0.25, 0.8274], ["O", "2b", 0.75, 0.25, 0.5]], "relaxed_in": "r²SCAN", "starting_structure": "a calculated one from the Materials Project"}, "measured": ["The measured optical gap is about 1.9 eV, at an unstated temperature, by optical measurement, taken here to be of the form with space group P4/nmm (Lincke et al., Zeitschrift für anorganische und allgemeine Chemie, 2009). The calculation holds the 4f electrons of Nd in the core, and so leaves out their levels, which may set a measured gap.", "A measured optical gap includes the effect of vibrations, which usually narrow it, by as much as 1 eV in the widest gaps. The exciton's binding lowers it too, and only some calculations include that. It can lie above a calculated one where the gap is indirect or forbidden, or where it is read from a Tauc plot, which depends on the kind of transition that is assumed."], "ground_state": {"method": "r²SCAN", "program": "our DFT code", "energy_above_hull_meV_per_atom": 0, "magnetic_order_without_4f_moments": "none"}, "notes_on_the_results": {"notes": ["Every transition is moved up by 0.41 eV, which makes the least direct gap 1.61 eV, as in HSE06. That is also its band gap.", "The transition across r²SCAN's least direct gap, at Γ, is forbidden or nearly so: its Kane energy 2|p|²/m is under 0.01 eV. The first transition at that point whose mean Kane energy is 1 eV or more lies 1.19 eV higher.", "Direct absorption that is under 1 per μm, but can still matter in a thick piece, begins at the least direct gap of 1.61 eV.", "Some polarisation reaches 1 per μm at 2.82 eV, and at 3.19 eV all of them do, a spread of 0.37 eV. By axis, it is first reached at 2.82 eV across c and 3.19 eV along c.", "Up to 9 eV, the mean ε₂, smoothed, has peaks of 10 at 3.4 eV and 20 at 4.6 eV.", "Light of 589 nm lies above the direct gap, so the index there is the real part of a complex one, which we haven't tested and which can change fast with the wavelength. The mean index rises by 0.3034 from 656 to 486 nm, for an Abbe number of 7.4, which doesn't count, since the crystal absorbs at or near those wavelengths.", "Sunlight (AM1.5G) offers 25.2 mA/cm² above the band gap of 1.61 eV, of which a film 500 nm thick on a mirror, with no reflection at its front, absorbs 4.0. With only the radiative loss of a perfect absorber with that gap, a film's efficiency would be 4.6%."], "on_the_method": {"known_error": "We have no test with 4f electrons held in the core, and in our tests on 54 other crystals with direct gaps over 1.2 eV, it missed the refractive index measured below the gap by 3% on average."}}, "run_times": {"this_property": ["Our DFT code, HSE06 single point with band energies (8 atoms, 147 k-points, bands at 2 k-points): 56 s on 16 vCPUs (AMD EPYC).", "Our DFT code, r²SCAN single point with independent-particle optics, 2 runs (8 atoms, 100 k-points): 7 s (1 k-point for the optics, 22 empty bands) and 84 s (40 empty bands) on 4 vCPUs (AMD EPYC).", "Together these used 21 vCPU-minutes."]}}